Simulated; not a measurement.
{"formula": "Na3Mn2TaS6", "space_group": "C2/m", "property": "effective masses", "method": {"name": "r²SCAN without spin–orbit coupling or phonons, as the bare bands' conductivity masses, averaged over each edge's carriers at 300 K", "program": "The DFT code and BoltzTraP2 26.3.1", "known_error": "We have no test on magnets, whose masses depend strongly on the functional."}, "notes": ["A carrier's mass is the harmonic mean over directions.", "The distance to the next band is the least at one k-point, among the states within 0.1 eV of the edge.", "Spin–orbit coupling on its heavy atoms can change the masses markedly.", "The moments are held in their order, which a real crystal may have lost at 300 K. Another order, even of nearly the same energy, can halve or double a heavy mass.", "Coordinates of k are in the reciprocal axes of the conventional cell.", "The remaining notes are on the crystal's structure and ground state.", "r²SCAN can choose the wrong magnetic order, or give one to a crystal that really has none."], "caution": "Some of these results are doubtful; see the notes after them.", "values": {"electron_mass_mₑ": 1.1, "electron_masses_by_direction_mₑ": {"along a": 0.72, "along b": 0.84, "normal to the ab plane": 4.1}, "electron_density_of_states_mass_mₑ": 2.2, "effective_density_of_conduction_states_at_300_K_per_cm3": 8.3e+19, "conduction_bottom_at": "zone-boundary point k = (0.5, 0.5, −0.5)", "distance_to_the_next_conduction_band_of_its_spin_eV": 0.32, "hole_mass_mₑ": 1.1, "hole_masses_by_direction_mₑ": {"at 6° from the normal to the bc plane": 0.78, "along b": 1.0, "at 6° from c": 2.2}, "hole_density_of_states_mass_mₑ": 1.1, "effective_density_of_valence_states_at_300_K_per_cm3": 2.9e+19, "valence_top_at": "zone-boundary point k = (0, 1, 0)", "distance_to_the_next_valence_band_of_its_spin_eV": 0.26}, "structure": {"cell": {"a": 6.422, "b": 11.127, "c": 6.856, "beta": 108.25}, "sites": [["Na", "2a", 0, 0, 0], ["Na", "4g", 0, 0.3299, 0], ["Mn", "4h", 0, 0.1662, 0.5], ["Ta", "2d", 0, 0.5, 0.5], ["S", "4i", 0.253, 0, 0.7129], ["S", "8j", 0.2307, 0.3404, 0.7135]], "relaxed_in": "r²SCAN", "starting_structure": "a calculated one from the Alexandria database"}, "ground_state": {"method": "r²SCAN", "program": "dft", "energy_above_hull_meV_per_atom": 19, "magnetic_order": "antiferromagnetic"}, "notes_on_the_results": {"notes": ["The gap of these bands, 0.81 eV, is well under HSE06's, 1.55, but HSE06 can overstate the gaps of such compounds, so either may be the nearer.", "The remaining notes are on the crystal's structure and ground state.", "Without a U, the gap in r²SCAN of a compound with moments on an open d shell can be several times too narrow."]}, "run_times": {"this_property": ["r²SCAN single point with band energies, 5 runs (12 atoms, 180 k-points, spin-polarised): from 20 s (bands at 77 k-points) to 51 s (bands at 320 k-points) on 16 vCPUs (Intel Xeon), summing to 3.5 min.", "BoltzTraP2, band interpolation and Boltzmann transport (12 atoms, 8 bands, 584 irreducible k-points): 10 s on 4 vCPUs (AMD EPYC).", "Together these used 56 vCPU-minutes."]}}